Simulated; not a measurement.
{"material": "amorphous Sr₀.₈Ti₀.₂O₁.₂ on GaN", "family": "amorphous insulators on GaN and silicon carbide", "design": {"channel": "GaN", "host": "Sr", "guest": "Ti", "share": 0.2, "nitrogen": 0}, "what": "one periodic stack of amorphous Sr₀.₈Ti₀.₂O₁.₂ and GaN(0001), with two interfaces", "formula": "Ga120Sr40Ti10H18N120O69", "method": "Quenched from the melt with the learned potential PET-MAD, and partly relaxed in r²SCAN with the channel's inner planes held. The barriers use this stack's line-up, HSE06 edges for the channel, and dielectric-dependent PBE0 edges for the vibrating glass. The channel is two mirrored halves, whose backs are capped with hydrogen and face each other across a gap.", "check_against_measurements": {"summary": "Barriers for holes were compared with 18 photoemission values from three groups, mostly of simple oxides on GaN. A change of insulator within one group's values was 0.63 eV off, against 1.03 eV for predicting no change, but among the metal oxides alone it was hardly better than predicting no change. Barriers for electrons failed the same check (1.6 eV off, no better than no change), and oxynitrides, the interface's own dipole and the other properties are unchecked.", "properties": {"barrier for holes": {"bar": "missed, with an error in a change of 0.63 eV, where 0.5 was allowed and predicting no change gives 1.03", "least_change_taken_as_resolved": "0.65 eV"}}, "failed": {"barrier for electrons": "an error in a change of 1.63 eV, against a bar of 0.50 and 1.60 for predicting no change"}}, "known_limit": "Against 12 measured cases on GaN and SiC, ten of this method's conduction edges were within about 0.8 eV, as often high as low. MgO's was about 3 eV too low, and that of an oxide of Al and Ti 1.5 eV too high. So a change in the barrier for electrons between insulators was no better than predicting none.", "caveats": ["By our own rule, a cell is partly crystallised if its cations' strongest Bragg peak is over half a perfect crystal's. Glassy ones have 0.15 to 0.4 of it, and some lie between.", "The hybrid's gaps of these glasses can miss those of real films by about 2 eV either way. Silica's is 9.9 eV against a measured 8.9 (Afanas'ev and Stesmans, 2000), and MgO's barriers on GaN are 2.3 eV for holes and 0.1 for electrons, against a measured 1.2 and 2.8 (Supardan and colleagues, 2019)."], "quench_ps": 13.8, "partly_crystallised": false, "strongest_bragg_peak_of_the_cations": 0.382, "barriers_ev": {"electrons": 1.804, "holes": 0.074}, "r2scan_gap_at_one_k_point_ev": 1.216, "largest_force_left_ev_angstrom": 0.074, "structure_from_learned_potential": {"lattice_angstrom": [[9.567, 5.524, 0.0], [-9.567, 5.524, 0.0], [0.0, 0.0, 51.557]], "sites_fractional": [["Ga", 0.0019, 0.5039, 0.5368], ["Ga", 0.1747, 0.8464, 0.5477], ["Ga", 0.989, 0.9887, 0.547], ["Ga", 0.1857, 0.3258, 0.5437], ["Ga", 0.3228, 0.656, 0.5459], ["Ga", 0.3274, 0.1819, 0.5411], ["Ga", 0.5135, 0.5101, 0.5462], ["Ga", 0.6666, 0.8323, 0.5374], ["Ga", 0.504, 0.0056, 0.5473], ["Ga", 0.6578, 0.3237, 0.5444], ["Ga", 0.8468, 0.6619, 0.5471], ["Ga", 0.8395, 0.1756, 0.5445], ["N", 0.1683, 0.6756, 0.5317], ["N", 0.3415, 0.0131, 0.5332], ["N", 0.1485, 0.1508, 0.5293], ["N", 0.3411, 0.5013, 0.5321], ["N", 0.4939, 0.8294, 0.5339], ["N", 0.5024, 0.3418, 0.5309], ["N", 0.6822, 0.6724, 0.5316], ["N", 0.8316, 0.0043, 0.532], ["N", 0.6691, 0.1635, 0.5315], ["N", 0.8274, 0.4897, 0.5308], ["N", 0.004, 0.8322, 0.5329], ["N", 0.0149, 0.3385, 0.5329], ["Ga", 0.169, 0.6707, 0.4935], ["Ga", 0.3344, 0.0015, 0.4948], ["Ga", 0.1638, 0.164, 0.4927], ["Ga", 0.335, 0.5004, 0.4943], ["Ga", 0.4974, 0.8334, 0.4941], ["Ga", 0.5008, 0.335, 0.4936], ["Ga", 0.6686, 0.6649, 0.4935], ["Ga", 0.836, 0.0024, 0.4935], ["Ga", 0.6663, 0.1659, 0.4941], ["Ga", 0.8302, 0.499, 0.4931], ["Ga", 0.0009, 0.8334, 0.4951], ["Ga", 0.0021, 0.3321, 0.4935], ["N", 0.0, 0.5, 0.4814], ["N", 0.1667, 0.8333, 0.4814], ["N", 0.0, 0.0, 0.4814], ["N", 0.1667, 0.3333, 0.4814], ["N", 0.3333, 0.6667, 0.4814], ["N", 0.3333, 0.1667, 0.4814], ["N", 0.5, 0.5, 0.4814], ["N", 0.6667, 0.8333, 0.4814], ["N", 0.5, 0.0, 0.4814], ["N", 0.6667, 0.3333, 0.4814], ["N", 0.8333, 0.6667, 0.4814], ["N", 0.8333, 0.1667, 0.4814], ["Ga", 0.0, 0.5, 0.4435], ["Ga", 0.1667, 0.8333, 0.4435], ["Ga", 0.0, 0.0, 0.4435], ["Ga", 0.1667, 0.3333, 0.4435], ["Ga", 0.3333, 0.6667, 0.4435], ["Ga", 0.3333, 0.1667, 0.4435], ["Ga", 0.5, 0.5, 0.4435], ["Ga", 0.6667, 0.8333, 0.4435], ["Ga", 0.5, 0.0, 0.4435], ["Ga", 0.6667, 0.3333, 0.4435], ["Ga", 0.8333, 0.6667, 0.4435], ["Ga", 0.8333, 0.1667, 0.4435], ["N", 0.1667, 0.6667, 0.431], ["N", 0.3333, 1.0, 0.431], ["N", 0.1667, 0.1667, 0.431], ["N", 0.3333, 0.5, 0.431], ["N", 0.5, 0.8333, 0.431], ["N", 0.5, 0.3333, 0.431], ["N", 0.6667, 0.6667, 0.431], ["N", 0.8333, 1.0, 0.431], ["N", 0.6667, 0.1667, 0.431], ["N", 0.8333, 0.5, 0.431], ["N", 0.0, 0.8333, 0.431], ["N", 1.0, 0.3333, 0.431], ["Ga", 0.1667, 0.6667, 0.3931], ["Ga", 0.3333, 1.0, 0.3931], ["Ga", 0.1667, 0.1667, 0.3931], ["Ga", 0.3333, 0.5, 0.3931], ["Ga", 0.5, 0.8333, 0.3931], ["Ga", 0.5, 0.3333, 0.3931], ["Ga", 0.6667, 0.6667, 0.3931], ["Ga", 0.8333, 1.0, 0.3931], ["Ga", 0.6667, 0.1667, 0.3931], ["Ga", 0.8333, 0.5, 0.3931], ["Ga", 0.0, 0.8333, 0.3931], ["Ga", 1.0, 0.3333, 0.3931], ["N", 0.0, 0.5, 0.3807], ["N", 0.1667, 0.8333, 0.3807], ["N", 0.0, 0.0, 0.3807], ["N", 0.1667, 0.3333, 0.3807], ["N", 0.3333, 0.6667, 0.3807], ["N", 0.3333, 0.1667, 0.3807], ["N", 0.5, 0.5, 0.3807], ["N", 0.6667, 0.8333, 0.3807], ["N", 0.5, 0.0, 0.3807], ["N", 0.6667, 0.3333, 0.3807], ["N", 0.8333, 0.6667, 0.3807], ["N", 0.8333, 0.1667, 0.3807], ["Ga", 0.0, 0.5, 0.3427], ["Ga", 0.1667, 0.8333, 0.3427], ["Ga", 0.0, 0.0, 0.3427], ["Ga", 0.1667, 0.3333, 0.3427], ["Ga", 0.3333, 0.6667, 0.3427], ["Ga", 0.3333, 0.1667, 0.3427], ["Ga", 0.5, 0.5, 0.3427], ["Ga", 0.6667, 0.8333, 0.3427], ["Ga", 0.5, 0.0, 0.3427], ["Ga", 0.6667, 0.3333, 0.3427], ["Ga", 0.8333, 0.6667, 0.3427], ["Ga", 0.8333, 0.1667, 0.3427], ["N", 0.1667, 0.6667, 0.3303], ["N", 0.3333, 1.0, 0.3303], ["N", 0.1667, 0.1667, 0.3303], ["N", 0.3333, 0.5, 0.3303], ["N", 0.5, 0.8333, 0.3303], ["N", 0.5, 0.3333, 0.3303], ["N", 0.6667, 0.6667, 0.3303], ["N", 0.8333, 1.0, 0.3303], ["N", 0.6667, 0.1667, 0.3303], ["N", 0.8333, 0.5, 0.3303], ["N", 0.0, 0.8333, 0.3303], ["N", 1.0, 0.3333, 0.3303], ["H", 0.3333, 1.0, 0.3105], ["H", 0.1667, 0.1667, 0.3105], ["H", 0.3333, 0.5, 0.3105], ["H", 0.5, 0.8333, 0.3105], ["H", 0.6667, 0.6667, 0.3105], ["H", 0.6667, 0.1667, 0.3105], ["H", 0.8333, 0.5, 0.3105], ["H", 0.0, 0.8333, 0.3105], ["H", 1.0, 0.3333, 0.3105], ["Ga", 0.9973, 0.5023, 0.0005], ["Ga", 0.1716, 0.8377, 0.9968], ["Ga", 0.0025, 0.9997, 0.995], ["Ga", 0.1616, 0.3306, 0.0003], ["Ga", 0.3314, 0.6678, 0.0007], ["Ga", 0.3374, 0.185, 0.9996], ["Ga", 0.4989, 0.5004, 0.011], ["Ga", 0.6599, 0.8355, 0.9966], ["Ga", 0.5015, 0.0175, 0.9988], ["Ga", 0.6698, 0.3354, 0.0085], ["Ga", 0.8243, 0.6625, 0.9972], ["Ga", 0.8368, 0.1696, 0.997], ["N", 0.1657, 0.6694, 0.0123], ["N", 0.3316, 0.0109, 0.0116], ["N", 0.1626, 0.1665, 0.012], ["N", 0.33, 0.4992, 0.0133], ["N", 0.4963, 0.841, 0.0109], ["N", 0.5051, 0.3367, 0.0159], ["N", 0.6644, 0.6723, 0.0127], ["N", 0.8324, 0.9982, 0.0099], ["N", 0.6721, 0.1699, 0.0135], ["N", 0.8342, 0.5048, 0.0132], ["N", 0.9972, 0.8296, 0.0096], ["N", 0.9979, 0.3357, 0.0127], ["Ga", 0.1664, 0.6681, 0.05], ["Ga", 0.3325, 0.0005, 0.0494], ["Ga", 0.1648, 0.1652, 0.0497], ["Ga", 0.329, 0.4997, 0.0517], ["Ga", 0.5005, 0.8349, 0.0494], ["Ga", 0.4987, 0.3305, 0.0534], ["Ga", 0.6712, 0.6721, 0.051], ["Ga", 0.8344, 0.0001, 0.0484], ["Ga", 0.6677, 0.1639, 0.0512], ["Ga", 0.8362, 0.5034, 0.0513], ["Ga", 0.0009, 0.8343, 0.0483], ["Ga", 0.9986, 0.3328, 0.0501], ["N", 0.0, 0.5, 0.0628], ["N", 0.1667, 0.8333, 0.0628], ["N", 0.0, 0.0, 0.0628], ["N", 0.1667, 0.3333, 0.0628], ["N", 0.3333, 0.6667, 0.0628], ["N", 0.3333, 0.1667, 0.0628], ["N", 0.5, 0.5, 0.0628], ["N", 0.6667, 0.8333, 0.0628], ["N", 0.5, 0.0, 0.0628], ["N", 0.6667, 0.3333, 0.0628], ["N", 0.8333, 0.6667, 0.0628], ["N", 0.8333, 0.1667, 0.0628], ["Ga", 0.0, 0.5, 0.1007], ["Ga", 0.1667, 0.8333, 0.1007], ["Ga", 0.0, 0.0, 0.1007], ["Ga", 0.1667, 0.3333, 0.1007], ["Ga", 0.3333, 0.6667, 0.1007], ["Ga", 0.3333, 0.1667, 0.1007], ["Ga", 0.5, 0.5, 0.1007], ["Ga", 0.6667, 0.8333, 0.1007], ["Ga", 0.5, 0.0, 0.1007], ["Ga", 0.6667, 0.3333, 0.1007], ["Ga", 0.8333, 0.6667, 0.1007], ["Ga", 0.8333, 0.1667, 0.1007], ["N", 0.1667, 0.6667, 0.1132], ["N", 0.3333, 1.0, 0.1132], ["N", 0.1667, 0.1667, 0.1132], ["N", 0.3333, 0.5, 0.1132], ["N", 0.5, 0.8333, 0.1132], ["N", 0.5, 0.3333, 0.1132], ["N", 0.6667, 0.6667, 0.1132], ["N", 0.8333, 1.0, 0.1132], ["N", 0.6667, 0.1667, 0.1132], ["N", 0.8333, 0.5, 0.1132], ["N", 0.0, 0.8333, 0.1132], ["N", 1.0, 0.3333, 0.1132], ["Ga", 0.1667, 0.6667, 0.1511], ["Ga", 0.3333, 1.0, 0.1511], ["Ga", 0.1667, 0.1667, 0.1511], ["Ga", 0.3333, 0.5, 0.1511], ["Ga", 0.5, 0.8333, 0.1511], ["Ga", 0.5, 0.3333, 0.1511], ["Ga", 0.6667, 0.6667, 0.1511], ["Ga", 0.8333, 1.0, 0.1511], ["Ga", 0.6667, 0.1667, 0.1511], ["Ga", 0.8333, 0.5, 0.1511], ["Ga", 0.0, 0.8333, 0.1511], ["Ga", 1.0, 0.3333, 0.1511], ["N", 0.0, 0.5, 0.1635], ["N", 0.1667, 0.8333, 0.1635], ["N", 0.0, 0.0, 0.1635], ["N", 0.1667, 0.3333, 0.1635], ["N", 0.3333, 0.6667, 0.1635], ["N", 0.3333, 0.1667, 0.1635], ["N", 0.5, 0.5, 0.1635], ["N", 0.6667, 0.8333, 0.1635], ["N", 0.5, 0.0, 0.1635], ["N", 0.6667, 0.3333, 0.1635], ["N", 0.8333, 0.6667, 0.1635], ["N", 0.8333, 0.1667, 0.1635], ["Ga", 0.0, 0.5, 0.2015], ["Ga", 0.1667, 0.8333, 0.2015], ["Ga", 0.0, 0.0, 0.2015], ["Ga", 0.1667, 0.3333, 0.2015], ["Ga", 0.3333, 0.6667, 0.2015], ["Ga", 0.3333, 0.1667, 0.2015], ["Ga", 0.5, 0.5, 0.2015], ["Ga", 0.6667, 0.8333, 0.2015], ["Ga", 0.5, 0.0, 0.2015], ["Ga", 0.6667, 0.3333, 0.2015], ["Ga", 0.8333, 0.6667, 0.2015], ["Ga", 0.8333, 0.1667, 0.2015], ["N", 0.1667, 0.6667, 0.2139], ["N", 0.3333, 1.0, 0.2139], ["N", 0.1667, 0.1667, 0.2139], ["N", 0.3333, 0.5, 0.2139], ["N", 0.5, 0.8333, 0.2139], ["N", 0.5, 0.3333, 0.2139], ["N", 0.6667, 0.6667, 0.2139], ["N", 0.8333, 1.0, 0.2139], ["N", 0.6667, 0.1667, 0.2139], ["N", 0.8333, 0.5, 0.2139], ["N", 0.0, 0.8333, 0.2139], ["N", 1.0, 0.3333, 0.2139], ["H", 0.3333, 1.0, 0.2337], ["H", 0.1667, 0.1667, 0.2337], ["H", 0.3333, 0.5, 0.2337], ["H", 0.5, 0.8333, 0.2337], ["H", 0.6667, 0.6667, 0.2337], ["H", 0.6667, 0.1667, 0.2337], ["H", 0.8333, 0.5, 0.2337], ["H", 0.0, 0.8333, 0.2337], ["H", 1.0, 0.3333, 0.2337], ["O", 0.2173, 0.8909, 0.5819], ["Sr", 0.5354, 0.0544, 0.7489], ["Sr", 0.5062, 0.4954, 0.8299], ["O", 0.8583, 0.2261, 0.5794], ["O", 0.9794, 0.403, 0.834], ["O", 0.973, 0.8255, 0.7767], ["O", 0.339, 0.9616, 0.8267], ["O", 0.2181, 0.311, 0.7633], ["O", 0.4452, 0.2541, 0.8412], ["O", 0.4589, 0.669, 0.6317], ["O", 0.7237, 0.28, 0.6247], ["Sr", 0.5123, 0.3397, 0.8884], ["O", 0.5557, 0.5724, 0.8715], ["Sr", 0.8697, 0.3783, 0.7238], ["O", 0.4422, 0.5465, 0.7317], ["O", 0.7554, 0.444, 0.9003], ["O", 0.7622, 0.1264, 0.9017], ["O", 0.7513, 0.6109, 0.8259], ["O", 0.1932, 0.63, 0.8012], ["Sr", 0.0169, 0.0603, 0.7656], ["Sr", 0.346, 0.7953, 0.6096], ["O", 0.7895, 0.6928, 0.6334], ["O", 0.5194, 0.0716, 0.965], ["O", 0.9409, 0.9564, 0.5812], ["Sr", 0.3213, 0.0762, 0.9431], ["Sr", 0.8814, 0.845, 0.8158], ["O", 0.1808, 0.1034, 0.6321], ["Sr", 0.167, 0.2528, 0.9236], ["O", 0.2575, 0.4356, 0.8205], ["Sr", 0.1973, 0.8502, 0.7871], ["O", 0.5107, 0.1344, 0.9099], ["O", 0.2015, 0.0533, 0.9019], ["O", 0.8854, 0.8766, 0.9029], ["Sr", 0.6786, 0.793, 0.6072], ["O", 0.4926, 0.4195, 0.7832], ["O", 0.2639, 0.6077, 0.5792], ["Sr", 0.2295, 0.5444, 0.6593], ["Sr", 0.985, 0.491, 0.8862], ["O", 0.6227, 0.8063, 0.9616], ["O", 0.119, 0.3789, 0.6227], ["O", 0.7706, 0.488, 0.7488], ["Ti", 0.3094, 0.2332, 0.6554], ["O", 0.3932, 0.1892, 0.7425], ["O", 0.9516, 0.1089, 0.8112], ["Sr", 0.3887, 0.608, 0.8908], ["O", 0.657, 0.7558, 0.6984], ["O", 0.2051, 0.8417, 0.9618], ["O", 0.0459, 0.9223, 0.8521], ["O", 0.1475, 0.3476, 0.965], ["Sr", 0.7976, 0.0213, 0.7134], ["O", 0.3792, 0.2767, 0.9682], ["Sr", 0.5663, 0.4139, 0.724], ["Ti", 0.5868, 0.0555, 0.8904], ["Sr", 0.6149, 0.227, 0.6696], ["Sr", 0.5268, 0.5349, 0.9521], ["O", 0.5255, 0.0042, 0.5834], ["O", 0.0665, 0.4963, 0.6942], ["Ti", 0.0393, 0.9923, 0.8841], ["Sr", 0.3519, 0.5673, 0.7747], ["O", 0.3489, 0.7034, 0.7018], ["O", 0.3156, 0.6316, 0.9647], ["Sr", 0.2178, 0.9975, 0.7125], ["Sr", 0.1777, 0.3688, 0.7185], ["Sr", 0.728, 0.4467, 0.7933], ["Ti", 0.347, 0.2562, 0.7712], ["Ti", 0.5092, 0.7203, 0.7183], ["O", 0.0671, 0.7356, 0.7093], ["O", 0.2241, 0.6267, 0.8605], ["O", 0.5638, 0.5684, 0.5796], ["O", 0.7292, 0.0318, 0.6184], ["O", 0.6699, 0.1552, 0.7097], ["O", 0.6034, 0.1056, 0.8549], ["O", 0.4737, 0.8682, 0.8972], ["O", 0.4573, 0.3387, 0.633], ["O", 0.9261, 0.2138, 0.745], ["Sr", 0.3447, 0.4636, 0.604], ["O", 0.394, 0.4229, 0.9163], ["Sr", 0.5924, 0.5865, 0.6628], ["Ti", 0.1947, 0.6832, 0.7217], ["O", 0.2841, 0.2708, 0.5706], ["Sr", 0.7292, 0.285, 0.9386], ["Sr", 0.1837, 0.1744, 0.8328], ["O", 0.3661, 0.1409, 0.6764], ["Sr", 0.9817, 0.7569, 0.9375], ["O", 0.2891, 0.8504, 0.7416], ["Sr", 0.991, 0.142, 0.6138], ["Sr", 0.8026, 0.6587, 0.8751], ["Sr", 0.6877, 0.4742, 0.6066], ["Sr", 0.8607, 0.1644, 0.8502], ["O", 0.8953, 0.6229, 0.5788], ["O", 0.2867, 0.3586, 0.6752], ["O", 0.0211, 0.0007, 0.9597], ["Sr", 0.0196, 0.4873, 0.6007], ["O", 0.5858, 0.1801, 0.7974], ["Ti", 0.6975, 0.1516, 0.6002], ["O", 0.7709, 0.61, 0.9639], ["Ti", 0.1434, 0.4967, 0.9518], ["Ti", 0.4924, 0.1268, 0.8282], ["Sr", 0.949, 0.6119, 0.6699], ["Sr", 0.3662, 0.1389, 0.5984], ["Sr", 0.0114, 0.3254, 0.7858], ["O", 0.5849, 0.8554, 0.7427], ["O", 0.0472, 0.1582, 0.8762], ["Sr", 0.8158, 0.9871, 0.9372], ["O", 0.7063, 0.4616, 0.6846], ["O", 0.1431, 0.4741, 0.9177], ["Sr", 0.2434, 0.86, 0.8708], ["O", 0.8343, 0.1771, 0.9624], ["O", 0.6089, 0.2754, 0.578], ["O", 0.1141, 0.6725, 0.6327], ["O", 0.2409, 0.1065, 0.7912], ["O", 0.0002, 0.9878, 0.7216], ["Sr", 0.4366, 0.8545, 0.9448], ["Ti", 0.1672, 0.5313, 0.8304], ["Sr", 0.0195, 0.8209, 0.6108], ["O", 0.9931, 0.5068, 0.9641], ["O", 0.1531, 0.5474, 0.7458], ["O", 0.0422, 0.7181, 0.8943], ["Sr", 0.8807, 0.7341, 0.7352]]}, "structure_after_r2scan": {"lattice_angstrom": [[9.567, 5.524, 0.0], [-9.567, 5.524, 0.0], [0.0, 0.0, 51.557]], "sites_fractional": [["Ga", 0.0014, 0.5036, 0.538], ["Ga", 0.173, 0.8442, 0.5477], ["Ga", 0.9881, 0.9873, 0.5471], ["Ga", 0.1835, 0.324, 0.5438], ["Ga", 0.3205, 0.6532, 0.546], ["Ga", 0.3263, 0.1802, 0.5412], ["Ga", 0.5116, 0.5091, 0.5461], ["Ga", 0.6658, 0.8306, 0.5379], ["Ga", 0.503, 0.0035, 0.5476], ["Ga", 0.6557, 0.3205, 0.5446], ["Ga", 0.8448, 0.6595, 0.5469], ["Ga", 0.8379, 0.1727, 0.5443], ["N", 0.1673, 0.6744, 0.5317], ["N", 0.3405, 0.0119, 0.5334], ["N", 0.1482, 0.1498, 0.5292], ["N", 0.3393, 0.4992, 0.532], ["N", 0.4929, 0.8273, 0.5338], ["N", 0.5014, 0.3402, 0.531], ["N", 0.6808, 0.6708, 0.5315], ["N", 0.831, 0.0025, 0.532], ["N", 0.6679, 0.1614, 0.5315], ["N", 0.8262, 0.4872, 0.5309], ["N", 0.0024, 0.8304, 0.5329], ["N", 0.0129, 0.3372, 0.5331], ["Ga", 0.1684, 0.6703, 0.4937], ["Ga", 0.3344, 0.0014, 0.495], ["Ga", 0.1636, 0.1639, 0.4927], ["Ga", 0.3347, 0.5001, 0.4943], ["Ga", 0.4971, 0.8331, 0.4944], ["Ga", 0.5008, 0.335, 0.4937], ["Ga", 0.6687, 0.665, 0.4937], ["Ga", 0.8357, 0.002, 0.4937], ["Ga", 0.6661, 0.1657, 0.4942], ["Ga", 0.8303, 0.4985, 0.4934], ["Ga", 0.0007, 0.8334, 0.4952], ["Ga", 0.0021, 0.3325, 0.4939], ["N", 0.0, 0.5, 0.4814], ["N", 0.1667, 0.8333, 0.4814], ["N", 0.0, 0.0, 0.4814], ["N", 0.1667, 0.3333, 0.4814], ["N", 0.3333, 0.6667, 0.4814], ["N", 0.3333, 0.1667, 0.4814], ["N", 0.5, 0.5, 0.4814], ["N", 0.6667, 0.8333, 0.4814], ["N", 0.5, 0.0, 0.4814], ["N", 0.6667, 0.3333, 0.4814], ["N", 0.8333, 0.6667, 0.4814], ["N", 0.8333, 0.1667, 0.4814], ["Ga", 0.0, 0.5, 0.4435], ["Ga", 0.1667, 0.8333, 0.4435], ["Ga", 0.0, 0.0, 0.4435], ["Ga", 0.1667, 0.3333, 0.4435], ["Ga", 0.3333, 0.6667, 0.4435], ["Ga", 0.3333, 0.1667, 0.4435], ["Ga", 0.5, 0.5, 0.4435], ["Ga", 0.6667, 0.8333, 0.4435], ["Ga", 0.5, 0.0, 0.4435], ["Ga", 0.6667, 0.3333, 0.4435], ["Ga", 0.8333, 0.6667, 0.4435], ["Ga", 0.8333, 0.1667, 0.4435], ["N", 0.1667, 0.6667, 0.431], ["N", 0.3333, 1.0, 0.431], ["N", 0.1667, 0.1667, 0.431], ["N", 0.3333, 0.5, 0.431], ["N", 0.5, 0.8333, 0.431], ["N", 0.5, 0.3333, 0.431], ["N", 0.6667, 0.6667, 0.431], ["N", 0.8333, 1.0, 0.431], ["N", 0.6667, 0.1667, 0.431], ["N", 0.8333, 0.5, 0.431], ["N", 0.0, 0.8333, 0.431], ["N", 1.0, 0.3333, 0.431], ["Ga", 0.1667, 0.6667, 0.3931], ["Ga", 0.3333, 1.0, 0.3931], ["Ga", 0.1667, 0.1667, 0.3931], ["Ga", 0.3333, 0.5, 0.3931], ["Ga", 0.5, 0.8333, 0.3931], ["Ga", 0.5, 0.3333, 0.3931], ["Ga", 0.6667, 0.6667, 0.3931], ["Ga", 0.8333, 1.0, 0.3931], ["Ga", 0.6667, 0.1667, 0.3931], ["Ga", 0.8333, 0.5, 0.3931], ["Ga", 0.0, 0.8333, 0.3931], ["Ga", 1.0, 0.3333, 0.3931], ["N", 0.0, 0.5, 0.3807], ["N", 0.1667, 0.8333, 0.3807], ["N", 0.0, 0.0, 0.3807], ["N", 0.1667, 0.3333, 0.3807], ["N", 0.3333, 0.6667, 0.3807], ["N", 0.3333, 0.1667, 0.3807], ["N", 0.5, 0.5, 0.3807], ["N", 0.6667, 0.8333, 0.3807], ["N", 0.5, 0.0, 0.3807], ["N", 0.6667, 0.3333, 0.3807], ["N", 0.8333, 0.6667, 0.3807], ["N", 0.8333, 0.1667, 0.3807], ["Ga", 0.0, 0.5, 0.3427], ["Ga", 0.1667, 0.8333, 0.3427], ["Ga", 0.0, 0.0, 0.3427], ["Ga", 0.1667, 0.3333, 0.3427], ["Ga", 0.3333, 0.6667, 0.3427], ["Ga", 0.3333, 0.1667, 0.3427], ["Ga", 0.5, 0.5, 0.3427], ["Ga", 0.6667, 0.8333, 0.3427], ["Ga", 0.5, 0.0, 0.3427], ["Ga", 0.6667, 0.3333, 0.3427], ["Ga", 0.8333, 0.6667, 0.3427], ["Ga", 0.8333, 0.1667, 0.3427], ["N", 0.1667, 0.6667, 0.3303], ["N", 0.3333, 1.0, 0.3303], ["N", 0.1667, 0.1667, 0.3303], ["N", 0.3333, 0.5, 0.3303], ["N", 0.5, 0.8333, 0.3303], ["N", 0.5, 0.3333, 0.3303], ["N", 0.6667, 0.6667, 0.3303], ["N", 0.8333, 1.0, 0.3303], ["N", 0.6667, 0.1667, 0.3303], ["N", 0.8333, 0.5, 0.3303], ["N", 0.0, 0.8333, 0.3303], ["N", 1.0, 0.3333, 0.3303], ["H", 0.3333, 1.0, 0.3105], ["H", 0.1667, 0.1667, 0.3105], ["H", 0.3333, 0.5, 0.3105], ["H", 0.5, 0.8333, 0.3105], ["H", 0.6667, 0.6667, 0.3105], ["H", 0.6667, 0.1667, 0.3105], ["H", 0.8333, 0.5, 0.3105], ["H", 0.0, 0.8333, 0.3105], ["H", 1.0, 0.3333, 0.3105], ["Ga", 0.9966, 0.4983, 0.0004], ["Ga", 0.1694, 0.8327, 0.9971], ["Ga", 0.002, 0.996, 0.9952], ["Ga", 0.1605, 0.3261, 0.0007], ["Ga", 0.3285, 0.6625, 0.0002], ["Ga", 0.3383, 0.1807, 1.0], ["Ga", 0.4985, 0.4976, 0.0096], ["Ga", 0.6571, 0.8291, 0.9968], ["Ga", 0.4996, 0.0109, 0.9987], ["Ga", 0.6687, 0.3335, 0.0074], ["Ga", 0.8242, 0.66, 0.9974], ["Ga", 0.8357, 0.1639, 0.9966], ["N", 0.1646, 0.665, 0.0124], ["N", 0.3308, 0.0063, 0.0117], ["N", 0.1631, 0.163, 0.0122], ["N", 0.3292, 0.4958, 0.0132], ["N", 0.4938, 0.8355, 0.011], ["N", 0.5051, 0.335, 0.0162], ["N", 0.664, 0.6686, 0.0128], ["N", 0.8311, 0.9936, 0.01], ["N", 0.6709, 0.1673, 0.0128], ["N", 0.834, 0.5017, 0.0132], ["N", 0.9968, 0.8268, 0.01], ["N", 0.9966, 0.3312, 0.0126], ["Ga", 0.1662, 0.6676, 0.0499], ["Ga", 0.3322, 1.0, 0.0493], ["Ga", 0.1648, 0.1647, 0.0497], ["Ga", 0.3295, 0.4995, 0.0514], ["Ga", 0.4999, 0.8341, 0.0492], ["Ga", 0.4991, 0.331, 0.0533], ["Ga", 0.6703, 0.6711, 0.0508], ["Ga", 0.8341, 0.9992, 0.0483], ["Ga", 0.6678, 0.1641, 0.0507], ["Ga", 0.8358, 0.5027, 0.051], ["Ga", 0.0006, 0.8336, 0.0483], ["Ga", 0.9982, 0.3322, 0.0499], ["N", 0.0, 0.5, 0.0628], ["N", 0.1667, 0.8333, 0.0628], ["N", 0.0, 0.0, 0.0628], ["N", 0.1667, 0.3333, 0.0628], ["N", 0.3333, 0.6667, 0.0628], ["N", 0.3333, 0.1667, 0.0628], ["N", 0.5, 0.5, 0.0628], ["N", 0.6667, 0.8333, 0.0628], ["N", 0.5, 0.0, 0.0628], ["N", 0.6667, 0.3333, 0.0628], ["N", 0.8333, 0.6667, 0.0628], ["N", 0.8333, 0.1667, 0.0628], ["Ga", 0.0, 0.5, 0.1007], ["Ga", 0.1667, 0.8333, 0.1007], ["Ga", 0.0, 0.0, 0.1007], ["Ga", 0.1667, 0.3333, 0.1007], ["Ga", 0.3333, 0.6667, 0.1007], ["Ga", 0.3333, 0.1667, 0.1007], ["Ga", 0.5, 0.5, 0.1007], ["Ga", 0.6667, 0.8333, 0.1007], ["Ga", 0.5, 0.0, 0.1007], ["Ga", 0.6667, 0.3333, 0.1007], ["Ga", 0.8333, 0.6667, 0.1007], ["Ga", 0.8333, 0.1667, 0.1007], ["N", 0.1667, 0.6667, 0.1132], ["N", 0.3333, 1.0, 0.1132], ["N", 0.1667, 0.1667, 0.1132], ["N", 0.3333, 0.5, 0.1132], ["N", 0.5, 0.8333, 0.1132], ["N", 0.5, 0.3333, 0.1132], ["N", 0.6667, 0.6667, 0.1132], ["N", 0.8333, 1.0, 0.1132], ["N", 0.6667, 0.1667, 0.1132], ["N", 0.8333, 0.5, 0.1132], ["N", 0.0, 0.8333, 0.1132], ["N", 1.0, 0.3333, 0.1132], ["Ga", 0.1667, 0.6667, 0.1511], ["Ga", 0.3333, 1.0, 0.1511], ["Ga", 0.1667, 0.1667, 0.1511], ["Ga", 0.3333, 0.5, 0.1511], ["Ga", 0.5, 0.8333, 0.1511], ["Ga", 0.5, 0.3333, 0.1511], ["Ga", 0.6667, 0.6667, 0.1511], ["Ga", 0.8333, 1.0, 0.1511], ["Ga", 0.6667, 0.1667, 0.1511], ["Ga", 0.8333, 0.5, 0.1511], ["Ga", 0.0, 0.8333, 0.1511], ["Ga", 1.0, 0.3333, 0.1511], ["N", 0.0, 0.5, 0.1635], ["N", 0.1667, 0.8333, 0.1635], ["N", 0.0, 0.0, 0.1635], ["N", 0.1667, 0.3333, 0.1635], ["N", 0.3333, 0.6667, 0.1635], ["N", 0.3333, 0.1667, 0.1635], ["N", 0.5, 0.5, 0.1635], ["N", 0.6667, 0.8333, 0.1635], ["N", 0.5, 0.0, 0.1635], ["N", 0.6667, 0.3333, 0.1635], ["N", 0.8333, 0.6667, 0.1635], ["N", 0.8333, 0.1667, 0.1635], ["Ga", 0.0, 0.5, 0.2015], ["Ga", 0.1667, 0.8333, 0.2015], ["Ga", 0.0, 0.0, 0.2015], ["Ga", 0.1667, 0.3333, 0.2015], ["Ga", 0.3333, 0.6667, 0.2015], ["Ga", 0.3333, 0.1667, 0.2015], ["Ga", 0.5, 0.5, 0.2015], ["Ga", 0.6667, 0.8333, 0.2015], ["Ga", 0.5, 0.0, 0.2015], ["Ga", 0.6667, 0.3333, 0.2015], ["Ga", 0.8333, 0.6667, 0.2015], ["Ga", 0.8333, 0.1667, 0.2015], ["N", 0.1667, 0.6667, 0.2139], ["N", 0.3333, 1.0, 0.2139], ["N", 0.1667, 0.1667, 0.2139], ["N", 0.3333, 0.5, 0.2139], ["N", 0.5, 0.8333, 0.2139], ["N", 0.5, 0.3333, 0.2139], ["N", 0.6667, 0.6667, 0.2139], ["N", 0.8333, 1.0, 0.2139], ["N", 0.6667, 0.1667, 0.2139], ["N", 0.8333, 0.5, 0.2139], ["N", 0.0, 0.8333, 0.2139], ["N", 1.0, 0.3333, 0.2139], ["H", 0.3333, 1.0, 0.2337], ["H", 0.1667, 0.1667, 0.2337], ["H", 0.3333, 0.5, 0.2337], ["H", 0.5, 0.8333, 0.2337], ["H", 0.6667, 0.6667, 0.2337], ["H", 0.6667, 0.1667, 0.2337], ["H", 0.8333, 0.5, 0.2337], ["H", 0.0, 0.8333, 0.2337], ["H", 1.0, 0.3333, 0.2337], ["O", 0.211, 0.886, 0.582], ["Sr", 0.5135, 0.0333, 0.748], ["Sr", 0.486, 0.4573, 0.8305], ["O", 0.8549, 0.2155, 0.5795], ["O", 0.9584, 0.3572, 0.8372], ["O", 0.9459, 0.79, 0.7749], ["O", 0.3206, 0.9237, 0.8243], ["O", 0.1897, 0.2802, 0.7638], ["O", 0.4228, 0.2126, 0.8409], ["O", 0.4493, 0.662, 0.6316], ["O", 0.7403, 0.2918, 0.6234], ["Sr", 0.4917, 0.3007, 0.8876], ["O", 0.5382, 0.5349, 0.8723], ["Sr", 0.8514, 0.3578, 0.7236], ["O", 0.4143, 0.5207, 0.7331], ["O", 0.7332, 0.4062, 0.9009], ["O", 0.7322, 0.0796, 0.9023], ["O", 0.7321, 0.5746, 0.8259], ["O", 0.1539, 0.5807, 0.8017], ["Sr", 0.9945, 0.0276, 0.765], ["Sr", 0.333, 0.7851, 0.61], ["O", 0.7771, 0.6884, 0.6322], ["O", 0.5121, 0.0553, 0.9646], ["O", 0.9393, 0.9558, 0.5812], ["Sr", 0.3099, 0.0629, 0.9433], ["Sr", 0.863, 0.8086, 0.8153], ["O", 0.173, 0.0944, 0.6326], ["Sr", 0.1422, 0.2215, 0.924], ["O", 0.2374, 0.399, 0.8223], ["Sr", 0.1694, 0.8075, 0.7855], ["O", 0.4854, 0.0912, 0.9092], ["O", 0.1743, 0.0114, 0.9035], ["O", 0.8641, 0.8379, 0.9032], ["Sr", 0.6665, 0.7912, 0.6078], ["O", 0.4622, 0.3865, 0.7841], ["O", 0.2557, 0.5996, 0.5789], ["Sr", 0.2231, 0.5305, 0.6601], ["Sr", 0.9641, 0.4531, 0.8862], ["O", 0.6138, 0.7907, 0.9623], ["O", 0.1138, 0.3705, 0.6232], ["O", 0.7367, 0.4608, 0.7457], ["Ti", 0.3053, 0.2237, 0.6555], ["O", 0.3701, 0.1678, 0.7409], ["O", 0.9286, 0.0693, 0.8112], ["Sr", 0.3658, 0.5688, 0.8901], ["O", 0.6396, 0.7222, 0.7011], ["O", 0.1994, 0.8316, 0.9623], ["O", 0.0272, 0.8881, 0.8522], ["O", 0.1451, 0.3339, 0.9653], ["Sr", 0.7757, 0.9979, 0.7141], ["O", 0.3889, 0.2693, 0.9687], ["Sr", 0.5352, 0.3876, 0.7201], ["Ti", 0.5601, 0.0118, 0.8894], ["Sr", 0.6115, 0.2109, 0.668], ["Sr", 0.5259, 0.5111, 0.9491], ["O", 0.5245, 0.9956, 0.5834], ["O", 0.0511, 0.475, 0.6934], ["Ti", 0.0181, 0.9552, 0.8844], ["Sr", 0.3209, 0.5312, 0.7756], ["O", 0.3362, 0.6858, 0.7013], ["O", 0.305, 0.6195, 0.9646], ["Sr", 0.1989, 0.9757, 0.711], ["Sr", 0.1536, 0.3429, 0.7191], ["Sr", 0.6978, 0.4186, 0.7904], ["Ti", 0.3207, 0.2263, 0.7704], ["Ti", 0.4886, 0.6948, 0.7195], ["O", 0.0485, 0.714, 0.7081], ["O", 0.2022, 0.5908, 0.8608], ["O", 0.558, 0.5679, 0.5795], ["O", 0.7217, 0.0326, 0.6202], ["O", 0.6554, 0.1354, 0.7084], ["O", 0.5799, 0.0633, 0.854], ["O", 0.4468, 0.8261, 0.8963], ["O", 0.449, 0.3302, 0.6323], ["O", 0.9027, 0.1887, 0.7452], ["Sr", 0.3378, 0.4577, 0.604], ["O", 0.3719, 0.3788, 0.9162], ["Sr", 0.5853, 0.5765, 0.6624], ["Ti", 0.177, 0.6626, 0.7208], ["O", 0.2804, 0.2672, 0.5708], ["Sr", 0.7078, 0.2443, 0.9368], ["Sr", 0.1628, 0.1366, 0.832], ["O", 0.3638, 0.1307, 0.6757], ["Sr", 0.9777, 0.7346, 0.9363], ["O", 0.2692, 0.8289, 0.7405], ["Sr", 0.9842, 0.1337, 0.6152], ["Sr", 0.784, 0.6206, 0.8749], ["Sr", 0.6798, 0.4703, 0.6064], ["Sr", 0.837, 0.1186, 0.8508], ["O", 0.8894, 0.6171, 0.5787], ["O", 0.2842, 0.3471, 0.6761], ["O", 0.0218, 0.9952, 0.96], ["Sr", 0.0045, 0.4728, 0.6022], ["O", 0.5697, 0.1527, 0.7965], ["Ti", 0.6956, 0.1507, 0.6002], ["O", 0.77, 0.6058, 0.9643], ["Ti", 0.1357, 0.4789, 0.9516], ["Ti", 0.4733, 0.09, 0.8269], ["Sr", 0.9372, 0.5875, 0.6693], ["Sr", 0.3547, 0.1322, 0.5986], ["Sr", 0.9788, 0.2846, 0.7872], ["O", 0.5628, 0.8336, 0.7431], ["O", 0.0241, 0.1205, 0.8774], ["Sr", 0.8063, 0.9596, 0.9372], ["O", 0.6929, 0.4439, 0.6823], ["O", 0.1278, 0.4461, 0.9178], ["Sr", 0.22, 0.821, 0.869], ["O", 0.8301, 0.1577, 0.9619], ["O", 0.6023, 0.2668, 0.5781], ["O", 0.1042, 0.663, 0.6324], ["O", 0.2167, 0.0724, 0.7896], ["O", 0.9822, 0.9677, 0.7204], ["Sr", 0.4287, 0.8394, 0.9439], ["Ti", 0.1418, 0.4893, 0.8315], ["Sr", 0.0096, 0.8124, 0.6109], ["O", 0.9898, 0.4948, 0.9642], ["O", 0.1329, 0.5284, 0.745], ["O", 0.0215, 0.6804, 0.8934], ["Sr", 0.8541, 0.7086, 0.7323]]}, "definitions": "The barrier for holes is the channel's valence edge less the insulator's, and that for electrons is the insulator's conduction edge less the channel's. By our own rule, the glass's valence edge passes over one filled level for every 20 anions, which in oxides usually puts it 0.2 to 0.7 eV under the highest, and with nitrogen can put it further. Its conduction edge passes over up to as many empty levels that are spread over fewer than ten atoms.", "run_times": ["r²SCAN and HSE06 on the channel's crystal (4 atoms): 11 s on 16 vCPUs (Intel Xeon).", "melt, quench and vibrations of the glass with PET-MAD, 6 runs (99 atoms): 885 to 2,100 s each on 4 vCPUs (AMD EPYC, Intel Xeon).", "r²SCAN relaxation of the glass in the DFT code, 6 runs (99 atoms): 234 to 1,157 s each on 16 vCPUs (AMD EPYC, Intel Xeon).", "levels of the glass in the DFT code, once with HSE06 and twice with dielectric-dependent PBE0, 6 runs (99 atoms): 271 to 431 s each on 16 vCPUs (AMD EPYC).", "melt and quench of the insulator on the channel with PET-MAD, 10 runs (287 atoms): 974 to 1,603 s each on 16 vCPUs (AMD EPYC, Intel Xeon).", "r²SCAN relaxation of the stack in the DFT code, 10 runs (377 atoms): 623 to 3,344 s each on 16 vCPUs (AMD EPYC, Intel Xeon)."]}